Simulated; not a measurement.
{"formula": "Ba2In2Se5", "space_group": "Pbca", "property": "relaxed structure and ground state", "method": {"name": "r²SCANh", "program": "dft", "in_general": "The crystal is relaxed with density functional theory in a plane-wave PAW code, using r²SCANh, a hybrid of r²SCAN with a tenth of exact exchange, with spin. DFT starts from a learned potential's guess (PET-MAD or PET-OMat) where that lies near the starting structure, and from the starting structure too where the guess goes far. A few collinear magnetic orders are tried wherever a moment survives, and the relaxation keeps the starting symmetry unless such an order lowers it. All this is at 0 K, for perfectly ordered crystals, without zero-point energy, spin–orbit coupling, a Hubbard U or long-range dispersion forces. Here r²SCAN relaxes each crystal first and searches its magnetic orders. r²SCANh then relaxes it again on a coarser k-mesh, and its energy is corrected to the usual mesh by the change that r²SCAN shows between the two. That leaves an error of about 2 meV per atom in an insulator, and up to 20 in a metal. Where both functionals give a crystal no moments and a gap of over 0.15 eV, and r²SCAN shows that the coarser mesh displaces its structure, that is corrected in the same way."}, "structure": {"cell": {"a": 12.346, "b": 13.782, "c": 13.313}, "sites": [["Ba", "8c", 0.0032, 0.1933, 0.0281], ["Ba", "8c", 0.2504, 0.6901, 0.746], ["In", "8c", 0.0595, 0.5508, 0.1982], ["In", "8c", 0.2267, 0.0278, 0.4656], ["Se", "8c", 0.0033, 0.7258, 0.2193], ["Se", "8c", 0.0687, 0.5713, 0.8904], ["Se", "8c", 0.0913, 0.0252, 0.8779], ["Se", "8c", 0.2374, 0.0418, 0.1447], ["Se", "8c", 0.2401, 0.2111, 0.4881]], "relaxed_in": "r²SCANh", "starting_structure": "a measured one from the Crystallography Open Database", "before_relaxation": {"space_group": "Pbca", "cell": {"a": 12.225, "b": 13.657, "c": 13.182}, "sites": [["Ba", "8c", 0.0049, 0.1926, 0.0299], ["Ba", "8c", 0.2496, 0.6904, 0.744], ["In", "8c", 0.0602, 0.5511, 0.1957], ["In", "8c", 0.2281, 0.0267, 0.4651], ["Se", "8c", 0.0022, 0.7264, 0.2174], ["Se", "8c", 0.0675, 0.5734, 0.8928], ["Se", "8c", 0.0906, 0.0261, 0.876], ["Se", "8c", 0.2334, 0.0431, 0.1449], ["Se", "8c", 0.2403, 0.2113, 0.4874]]}}, "values": {"volume_Å3_per_atom": 31.46, "density_g_per_cm3": 5.27, "formation_energy_eV_per_atom": -1.568, "band_gap_eV": 2.5, "least_direct_gap_eV": 2.5, "magnetic_order": "none"}, "measured": ["Measured at an unlisted temperature: a = 12.225 Å, b = 13.657 Å and c = 13.182 Å (Eisenmann and Hofmann, Zeitschrift für anorganische und allgemeine Chemie 580, 151, 1990; COD 1539701). The relaxed volume is 2.9% larger. In the measured cell, the relaxed fractional coordinates put every atom within 0.06 Å of its measured place."], "notes_on_the_results": {"notes": ["Relaxed Ba₂In₂Se₅: space group Pbca, 72 atoms in the primitive cell, 31.46 Å³ per atom, 5.27 g/cm³", "Neighbours: Ba1 has 8 Se at 3.25 to 3.89 Å. Ba2 has 8 Se (7 at 3.28 to 3.50 and 1 at 3.94 Å) [1 more Se at 4.63 Å]. In1 and In2 have 4 Se at 2.53 to 2.64 Å [InSe₄ tetrahedron, angles 95 to 128°]. Se1 and Se5 have 1 In at 2.53 to 2.55 Å and 4 Ba at 3.25 to 3.50 Å. Se2 has 2 In at 2.58 and 2.59 Å (107° apart) and 2 Ba at 3.38 and 3.53 Å. Se3 has 2 In at 2.63 and 2.64 Å (115° apart) and 3 Ba (1 at 3.25, 1 at 3.46 and 1 at 3.47 Å). Se4 has 2 In at 2.61 Å (96° apart) and 3 Ba (1 at 3.47, 1 at 3.89 and 1 at 3.94 Å). The shortest In–In distance is 3.88 Å.", "Formation energy: −1.568 eV per atom, from bcc Ba (space group Im-3m), tetragonal In (space group I4/mmm) and trigonal Se (space group P3_121).", "Magnetism: no moments.", "r²SCAN had relaxed the crystal to 31.59 Å³ per atom.", "Band gap (r²SCANh): 2.50 eV, direct, at Γ. On this structure r²SCAN's gap is 1.96 eV, and direct."]}, "run_times": {"this_calculation": ["The learned potential PET-MAD, first guess at the structure, which DFT may not use (72 atoms): 16 s on 4 vCPUs (Intel Xeon).", "r²SCAN single point, 3 runs (72 atoms): from 23 s (1 k-point) to 2.2 min (4 k-points, spin-polarised) on 4 vCPUs (AMD EPYC), summing to 3.0 min.", "r²SCAN single point (72 atoms, 3×3×3 k-mesh): 5 s on one H100 GPU.", "r²SCAN single point, 2 runs (72 atoms, 3×3×3 k-mesh): 82 s to 2.0 min each on 16 vCPUs (Intel Xeon).", "r²SCAN relaxation (72 atoms, 4 k-points, 6 steps): 5 s on one H100 GPU.", "r²SCAN relaxation, 2 runs (72 atoms, 5 steps): 34 s (1 k-point) and 80 s (3×3×3 k-mesh) on 16 vCPUs.", "r²SCANh relaxation (72 atoms, 1 k-point, 6 steps): 2.1 min on 32 vCPUs (AMD EPYC).", "r²SCANh single point, 2 runs (72 atoms): 24 s (1 k-point) and 70 s (2 k-points) on 32 vCPUs.", "r²SCAN single point with band energies, 2 runs (72 atoms, 4 k-points): 81 s (bands at 5 k-points) and 2.9 min (bands at 42 k-points) on 16 vCPUs (Intel Xeon).", "Together these used 4.7 vCPU-hours and 10 s of an H100."]}}